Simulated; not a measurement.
{"step": "Ni(CH2CHCH2)2* → Ni(CH2CHCH2)(CH2CCH2)* + H*", "covered_by": "Cl*, 9 in the cell, or 7.8 a nm²", "face": "NiSi₂(111)", "about": "Part of a network of reactions for the thermal atomic layer deposition of NiSi2 on itself. The slab was cut from the crystal at rev-vdW-DF2's lattice (a = 5.437 Å), and is 10.9 Å thick, with its lowest 50% of atoms held and Si outermost. In rev-vdW-DF2 it had the lowest surface energy of 18 endings of 9 low-index faces that aren't polar, each in its smallest cell, at chemical potentials midway between those of the film's equilibria with its two neighbouring solids. In rev-vdW-DF2's tests of this slab with Cl, CO and an adatom, a finer k-mesh than the energies' moved an energy of adsorption by up to 0.02 eV (2.5%), a wider cell (where the site was the same) by 0.009 eV (1.1%), and more held layers by 0.01 eV (1.2%), where the percentages are of those energies' mean size.", "method": "Plane-wave PAW DFT in our DFT code. rev-vdW-DF2 made the structures and vibrations, from starts that learned potentials proposed, and r²SCAN+rVV10, optB88-vdW and RPBE are single points on those structures. optB88-vdW is close kin to rev-vdW-DF2, so their agreement shows little. RPBE has no dispersion, so it binds large fragments too weakly, to the slab and to each other. A star marks what is adsorbed. Energies are electronic, with no zero-point energy unless they say so. PET-MAD ran with D3 dispersion. The slab is Ni36Si72, with its lowest 54 atoms held, in a cell of 1.15 nm² by 30 Å, with a dipole correction. Its k-mesh is 2×2 shifted for structures and 3×3 shifted for energies, which are extrapolated from a Gaussian smearing of 0.2 eV. Each energy had a search for lower electronic states. rev-vdW-DF2's also tested for a magnet, and the other methods have spin only where it found one. In a bond or a structure the slab's atoms are marked (s) and the layer's (l), and z is from the slab's highest atom under the layer alone. Atoms count as bonded within 1.22 times the sum of their covalent radii plus 0.1 Å, and hollows of different stacking aren't told apart. Wavenumbers are with the slab held still, so by the reduced mass the stretch of a bond to one of its atoms is too low, by up to about half where that atom is much the lighter. The layer is held still too, so the stretch of a heavy atom's bond to one of its light atoms can be several times too low. The layer's copies are spectators, and whatever the equation names is added to them. Every structure has that same count, which stay whole on the slab but are arranged anew, and its energy is taken against the layer alone, as its own search arranged it, which needn't be the lowest way. What is added can squeeze the spectators into the rest of a small cell, which can cost more than on a wide face at this coverage. Only a metal atom that is added, bare or in a complex, may bond to spectators, and not if one of its ligands is their like. Any other bond to one counts as another species, and so as another step. Whether such a layer would form, or last at a process's temperature, isn't tested here. Each reactant and product is at its lowest found, in a cell of its own with the whole layer. But Ni(CH2CHCH2)2* was sought by landing the free molecule, so a lower form may lie behind a barrier. A path may pass through such a form, and the values still count from the given one.", "the_layer_alone_in_rev-vdW-DF2": {"copies_by_their_bonds": {"Cl to 1 Si": 9}}, "search": "The learned potential PET-MAD began 18 scans and 40 guesses with the bonds half made, tried tops in 64 further arrangements of the spectators, and refined the lowest. DFT tried 3 of its lowest paths, and a lower one may exist. Moves between sites, of the spectators too, are taken to be faster than the step.", "known_errors": ["Against 15 barriers of small molecules on Ru, Rh, Ir and NiAl, derived from measurements (three are those of functionals that match molecular beams, one of them RPBE), the mean absolute error was 0.41 eV (46% of the mean size) in rev-vdW-DF2, 0.50 (55%) in r²SCAN+rVV10, 0.35 (39%) in optB88-vdW and 0.16 (18%) in RPBE. On average rev-vdW-DF2 put the 7 from the gas 0.56 eV (77%) too low, the 5 splittings on the surface 0.29 eV (31%) too low and the 3 recombinations 0.28 eV (22%) too high. In rev-vdW-DF2, 29 differences between them of over 0.2 eV (0.87 on average) were 58% off, and 86% had the right sign. So rev-vdW-DF2 missed our pass mark (0.2 eV and 25%, with differences under 50% off and 85% right in sign). RPBE met it. Trends between faces are barely tested. No measured case had a halogen, a precursor or a large ligand, or was on Mo or a silicide.", "In all 26 whole reactions that were checked against tabulated enthalpies (of metal halides, carbonyls and RuO₄), all four methods put the way from the gaseous precursor to the film too far uphill, by a mean 1.6 to 1.9 eV a molecule (47% to 57% of the mean size). Their spread doesn't show this error, and how it's shared among the steps is unknown.", "That check is of clean faces. Among spectators only two values were checked, water's binding among O on Ru and CO's barrier to burning among O on Rh (with 0.44 of a layer, against the measured 0.5), and the mean absolute error was 0.18 eV (20% of the mean size) in rev-vdW-DF2, 0.33 (37%) in r²SCAN+rVV10, 0.18 (21%) in optB88-vdW and 0.27 (30%) in RPBE. These are too few for a pass.", "A lower arrangement may exist. A fragment that is no step's reactant has seldom had such a start.", "Of 161 random states and tops on covered faces, a search twice as long from another seed found one lower by over 0.1 eV for 29 (18%), by 1.12 eV at most, and only a higher one for 25. It found one for 1 of the 2 that had none.", "In 14 random cases with no spin in the narrower cells, VASP's r²SCAN+rVV10 gave the saddles' heights over their two ends within 0.008 eV of this program's on average (1.0% of their mean size), and 0.04 eV at worst."], "outcome": "The top is a saddle that was converged on DFT's forces, with a negative curvature along its mode. DFT relaxations from its two sides gave the structures before and after it. Those could stop at 0.05 eV/Å, so either may be a shelf and no true minimum.", "top_above_the_reactants_eV": {"covered": {"rev-vdW-DF2": 2.49, "r²SCAN+rVV10": 2.54, "optB88-vdW": 2.58, "RPBE": 3.91, "range": "1.42 eV, 49% of their mean size (0.09 eV without RPBE)"}, "clean": {"rev-vdW-DF2": 1.43, "r²SCAN+rVV10": 1.5, "optB88-vdW": 1.45, "RPBE": 1.41}}, "top_above_the_free_molecule_eV": {"covered": {"rev-vdW-DF2": 1.9, "r²SCAN+rVV10": 1.91, "optB88-vdW": 1.82, "RPBE": 4.0, "range": "2.18 eV, 91% of their mean size (0.09 eV without RPBE)", "signs": "agree"}, "clean": {"rev-vdW-DF2": -1.47, "r²SCAN+rVV10": -1.68, "optB88-vdW": -1.53, "RPBE": -0.11}}, "rise_of_the_top_from_the_clean_face_eV": {"rev-vdW-DF2": 3.37, "r²SCAN+rVV10": 3.59, "optB88-vdW": 3.35, "RPBE": 4.11, "range": "0.76 eV, 21% of their mean size (0.24 eV without RPBE)", "signs": "agree"}, "rates": {"about": "By transition-state theory, at kT/h over the highest in free energy of the top and the two sides, with no tunnelling, diffusion or count of equivalent paths. Where two fragments meet, a constant is per site, and is to be multiplied by both coverages. The adsorbate's atoms vibrate harmonically on a rigid slab, with imaginary modes and those under 50 cm⁻¹ raised to that, which understates the entropy of what is loosely bound. They leave out the layer's own vibrations and the entropy of its arrangements. The products apart have no energy here, so no rise to them is counted.", "°C": [200, 300, 400], "forward": {"rev-vdW-DF2_zero_point_change_to_the_top_eV": -0.19, "rev-vdW-DF2_prefactor_over_the_top_at_300_°C_per_s": "2.1e+11", "log10_rate_constant_per_s": {"rev-vdW-DF2": [-13.2, -8.9, -5.8], "r²SCAN+rVV10": [-13.7, -9.3, -6.2], "optB88-vdW": [-14.1, -9.6, -6.5], "RPBE": [-28.4, -21.4, -16.5], "range": [15.2, 12.5, 10.7], "range_without_RPBE": [0.9, 0.7, 0.7]}}, "from_the_gas": {"about": "Of an ideal gas that is trapped at every collision, and then either leaves or takes this step, on 15 sites a nm². It assumes a free way to where the path begins, which may be a ready hole in the layer, so the real chance may be orders of magnitude lower.", "collisions_per_site_and_s_at_10_Pa": [6800.0, 6200.0, 5700.0], "log10_chance_per_collision_if_the_way_in_is_free": {"rev-vdW-DF2": [-24.3, -20.9, -18.4], "r²SCAN+rVV10": [-24.5, -21.0, -18.5], "optB88-vdW": [-23.5, -20.2, -17.8], "RPBE": [-46.7, -39.3, -34.1], "range": [23.2, 19.1, 16.3], "range_without_RPBE": [1.0, 0.8, 0.7]}}}, "in_rev-vdW-DF2": {"apart": {"Ni(CH2CHCH2)2*": "it lies clear of the slab", "H*": "H to 1 Ni and 1 Si"}, "along_the_path": {"before": {"eV_against_the_top_on_the_structures_mesh": -1.83, "parting_C13–H14_Å": 1.09, "bonded": "C to 1 Si; Ni to a spectator's Cl"}, "top": {"eV_against_the_top_on_the_structures_mesh": 0.0, "parting_C13–H14_Å": 1.77, "bonded": "C to 1 Si; H to 1 Ni; Ni to a spectator's Cl"}, "after": {"eV_against_the_top_on_the_structures_mesh": -0.24, "parting_C13–H14_Å": 2.67, "bonded": "C to 1 Si; H to 1 Ni and 1 Si; Ni to a spectator's Cl"}}, "at_the_top": {"bonds_to_the_slab_Å": {"C10–Si(s)": [1.92], "H14–Ni(s)": [1.68]}, "own_bonds_Å": {"Ni1–C2": 1.99, "Ni1–C5": 1.99, "C2–C5": 1.42, "Ni1–C7": 2.08, "C5–C7": 1.4, "Ni1–C13": 1.95, "C10–C13": 1.49, "C13–C15": 1.36}, "bader_charge_e": -0.26, "bader_charges_e": {"Ni1": 0.62, "C2": -0.12, "C5": -0.06, "C7": -0.12, "C10": -0.63, "C13": -0.23, "C15": -0.07}, "work_function_eV": {"the_layer_alone": 5.79, "with_it": 4.72}, "wavenumbers_cm-1": "654i 58 87 111 121 123 137 170 206 247 278 332 383 397 422 505 526 638 662 693 713 734 747 883 888 902 904 925 933 983 1015 1038 1101 1138 1195 1226 1354 1379 1385 1456 1496 1507 2923 2988 3008 3023 3029 3056 3089 3120 3121", "to_the_nearest_spectators_Å": ["Ni1–Cl(l) 2.23", "H12–Cl(l) 2.66", "H4–Cl(l) 2.73"], "structure_Å": "Ni1 0.00 0.00 3.48; C2 -1.01 -1.30 4.59; H3 -1.43 -0.66 5.37; H4 -1.71 -1.99 4.12; C5 0.38 -1.59 4.61; H6 0.76 -2.46 4.06; C7 1.26 -0.59 5.03; H8 2.33 -0.69 4.84; H9 0.96 0.14 5.78; C10 -2.70 -0.12 1.92; H11 -3.70 0.18 2.26; H12 -2.59 -1.20 2.07; C13 -1.60 0.66 2.58; H14 -0.73 1.08 1.10; C15 -1.90 1.69 3.40; H16 -1.13 2.31 3.88; H17 -2.94 1.95 3.66; Si(s) -2.67 0.12 0.02; Ni(s) -0.61 1.32 -0.56; Cl(l) 1.45 1.52 2.72; Cl(l) -4.49 -3.05 2.04; Cl(l) -0.82 -3.40 1.95"}}, "notes": ["Ni(CH2CHCH2)2* is bound differently on the clean face (Ni to 1 Ni and 2 Si; C to 1 Si (×2)), so the two faces' values are of unlike states.", "The two faces' tops are bound in unlike ways, so their difference includes a change of path."], "doubts": ["Some of these results are doubtful; see the notes after them."], "notes_on_the_results": {"doubts": ["On PET-MAD 9 of 56 starts of Ni(CH2CHCH2)2* broke up, so it may split where it reaches the slab, as most of those starts put it in a ready hole in the layer. Its state is only the lowest that stayed whole.", "The top, with the layer, moves an atom of the slab by about 1.02 Å, so it doesn't simply lie on the face as that was cut."]}, "run_times": ["a search for a fragment's layers with the learned potential PET-MAD (126 atoms): 3,204 s on 16 vCPUs (AMD EPYC).", "anneals by molecular dynamics, and relaxations with a learned potential, and not DFT (117 atoms): 28 s on one shared H100.", "relaxations with a learned potential, and not DFT (117 atoms): 1 s on one shared H100.", "rev-vdW-DF2 relaxation of a slab in our DFT code, 2 runs (117 atoms): 83 to 87 s each on 16 vCPUs (AMD EPYC).", "rev-vdW-DF2 single point on a slab in our DFT code, with a search for lower electronic states, 4 runs (117 to 134 atoms): 42 to 847 s each on 16 vCPUs (AMD EPYC, Intel Xeon).", "a search for a fragment's poses with the learned potential PET-MAD (125 atoms): 778 s on 16 vCPUs (AMD EPYC).", "a search for a step's saddles with the learned potential PET-MAD, 2 runs (125 to 134 atoms): 1,811 to 3,598 s each on 16 vCPUs (AMD EPYC, Intel Xeon).", "a search for a fragment's poses among spectators with the learned potential PET-MAD (134 atoms): 1,397 s on 16 vCPUs (AMD EPYC).", "rev-vdW-DF2 search for a saddle and its ends in our DFT code, with the learned potential PET-MAD choosing the steps (134 atoms): 3,218 s on 16 vCPUs (Intel Xeon).", "r²SCAN+rVV10 single point on a slab in our DFT code, with a search for lower electronic states, 2 runs (117 to 134 atoms): 245 to 516 s each on 16 vCPUs (AMD EPYC, Intel Xeon).", "optB88-vdW single point on a slab in our DFT code, with a search for lower electronic states, 2 runs (117 to 134 atoms): 77 to 115 s each on 16 vCPUs (AMD EPYC, Intel Xeon).", "RPBE single point on a slab in our DFT code, with a search for lower electronic states, 2 runs (117 to 134 atoms): 54 s each on 16 vCPUs (AMD EPYC).", "rev-vdW-DF2 force constants of an adsorbate by finite differences in our DFT code, 3 runs (134 atoms): 849 to 2,486 s each on 16 vCPUs (AMD EPYC, Intel Xeon)."]}